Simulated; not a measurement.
{"formula": "CoFe2O4", "space_group": "Imma", "property": "the elastic constants, and the bulk, shear and Young's moduli", "method": {"name": "small strains, starting from the crystal as relaxed in r²SCAN+U (U = 2.3 eV on Co and 2.5 eV on Fe)", "program": "our DFT code", "run_in": "r²SCAN+U", "as_run": ["Our DFT code strained the relaxed crystal, in r²SCAN+U."], "by_quantity": ["elastic constant C₁₁, elastic constant C₁₂, elastic constant C₁₃, elastic constant C₃₃, elastic constant C₄₄, elastic constant C₆₆: r²SCAN+U; in the model cell's axes, which needn't be the real crystal's"], "in_general": "The cell is strained slightly along each independent direction, its atoms are relaxed, and the elastic constants are read from the stresses, in the ground state's own method and magnetic order. The moduli are Hill's means for a dense polycrystal at 0 K. They say how a perfect crystal gives at first, and nothing of when it yields or breaks. Our DFT code, VASP or ABINIT gives the forces and stresses, and our own scripts fit the constants to them. Outside our DFT code they also relax the atoms, and they correct VASP's stress for its cutoff.", "caveats": ["The real crystal is a cubic spinel that is mostly inverse, with Co and Fe mixed on the octahedral sites. This is an ordered model of the wholly inverse one, in Imma, whose a and b axes lie at 45° to the cube's."]}, "notes": ["Our DFT code strained the relaxed crystal, in r²SCAN+U."], "values": {"bulk_modulus_in_GPa": 193, "shear_modulus_in_GPa": 72, "Young's_modulus_in_GPa": 192}, "structure": {"cell": {"a": 5.953, "b": 5.903, "c": 8.431}, "sites": [["Co", "4a", 0, 0, 0], ["Fe", "4c", 0.25, 0.25, 0.25], ["Fe", "4e", 0, 0.25, 0.6197], ["O", "8h", 0, 0.0147, 0.2503], ["O", "8i", 0.2435, 0.25, 0.0112]], "relaxed_in": "r²SCAN+U (U = 2.3 eV on Co and 2.5 eV on Fe)", "starting_structure": "a guess, made by putting its elements into the structure of NiFe2O4 from the Materials Project"}, "notes_on_the_results": {"notes": ["Elastic constants in GPa (atoms relaxed under strains of about 1%, x along a and y in the plane of a and b): C₁₁ = 310, C₁₂ = 122, C₁₃ = 152, C₂₂ = 299, C₂₃ = 157, C₃₃ = 267, C₄₄ = 80.7, C₅₅ = 83.0, C₆₆ = 55.1.", "A polycrystal, by Hill's mean: bulk modulus 193 GPa, shear modulus 71.9 GPa, Young's modulus 192 GPa, Poisson's ratio 0.33."]}, "run_times": {"this_calculation": ["Our DFT code, r²SCAN+U relaxation in a fixed cell for the elastic constants, 7 runs (14 atoms, 5×5×5 k-mesh, spin-polarised): from 10 s to 47 s (both of those: 3 steps) on 16 vCPUs (AMD EPYC), summing to 2.8 min."]}}